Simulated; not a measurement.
{"formula": "MgRh2Ga4", "space_group": "P4_2/mnm", "property": "relaxed structure and formation energy", "method": {"name": "r²SCAN", "program": "dft", "known_error": "On alloys and other crystals with few anions or none in our tests, it missed measured formation enthalpies by 0.05 eV per atom and volumes by 1.5% on average. Its competing phases and elements may have used any of our builds. Put on one zero, their energies agreed within 0.13 meV per atom in nine of ten, but about one magnetic run in fifty ended in another state."}, "notes": ["A learned potential took the relaxation's first steps, and DFT finished it. No distortion of lower symmetry was looked for, except any that an order of spins or orbitals brings, so the crystal may be unstable against one.", "The hull is built from a list of measured and predicted phases of these elements, in the same method. Most of those were relaxed by a learned potential and then loosely by DFT, which in a few left the potential's cell as it was.", "In our tests the cohesive energies of 22 transition metals missed by 0.4 eV per atom on average, and a compound carries its elements' errors in proportion.", "The states at the Fermi level are averaged over about 0.1 eV.", "The formation energy is relative to hcp Mg, fcc Rh and α-Ga.", "Our list of phases has no other structure of this formula, so none was compared."], "values": {"formation_energy_eV_per_atom": -0.481, "energy_above_hull_meV_per_atom": 93, "cohesive_energy_eV_per_atom": 3.9, "band_gap_eV": 0.0, "states_at_fermi_level_per_eV_per_atom": 0.33, "unenhanced_sommerfeld_coefficient_mJ_per_K2_per_mol_of_atoms": 0.78, "density_g_per_cm3": 7.57, "volume_Å3_per_atom": 15.95, "magnetic_order": "none", "dimensions_of_bonding": 3, "is_polar": false, "nearest_neighbours_Å": {"Rh–Ga": 2.49, "Mg–Rh": 2.79}, "neighbours": {"Mg": "4 Rh at 2.79 Å, 2 Mg at 2.94 Å and 8 Ga at 3.11 Å", "Rh": "6 Ga (2 at 2.49 and 4 at 2.54 Å), 2 Mg at 2.79 Å and 2 Rh at 2.94 Å", "Ga": "3 Rh (1 at 2.49 and 2 at 2.54 Å), 7 Ga (1 at 2.92, 4 at 2.93 and 2 at 2.94 Å) and 2 Mg at 3.11 Å [distorted anticuboctahedron]"}, "lowest_mixture_of_other_formulas": [{"formula": "MgRhGa2", "space_group": "P2_1/c", "share_of_atoms": 0.571, "formation_energy_eV_per_atom": -0.572, "structure_is_by_analogy": true}, {"formula": "RhGa2", "space_group": "Pnma", "share_of_atoms": 0.429, "formation_energy_eV_per_atom": -0.578, "structure_is_from": "OQMD"}], "energy_above_that_mixture_meV_per_atom": 93}, "structure": {"cell": {"a": 8.71, "c": 2.944}, "sites": [["Mg", "2a", 0, 0, 0], ["Rh", "4f", 0.3079, 0.3079, 0], ["Ga", "8i", 0.1934, 0.5695, 0]], "relaxed_in": "r²SCAN", "before_relaxation": {"source": "a calculated one from the Alexandria database", "space_group": "P4_2/mnm", "cell": {"a": 8.816, "c": 2.968}, "sites": [["Mg", "2a", 0, 0, 0], ["Rh", "4f", 0.3083, 0.3083, 0], ["Ga", "8i", 0.1951, 0.5696, 0]]}}, "notes_on_the_results": {"notes": ["No lower state came from starting with parallel or opposed spins."]}, "run_times": {"relaxation_and_ground_state": ["The learned potential PET-MAD, first guess at the structure, which DFT may not use (14 atoms): 11 s on 4 vCPUs (AMD EPYC).", "r²SCAN single point, 9 runs (14 atoms): from 13 s (128 k-points, light settings) to 48 s (144 k-points, spin-polarised, light settings) on 4 vCPUs (Intel Xeon), summing to 4.4 min.", "r²SCAN single point, 3 runs (28 atoms, spin-polarised, light settings): from 8 s (64 k-points) to 11 s (72 k-points) on 16 vCPUs (AMD EPYC), summing to 30 s.", "r²SCAN relaxation (14 atoms, 162 k-points, 6 steps): 6 s on 16 vCPUs (AMD EPYC).", "r²SCAN single point with band energies (14 atoms, 224 k-points, bands at 125 k-points): 18 s on 16 vCPUs (Intel Xeon).", "Together these used 33 vCPU-minutes."]}}